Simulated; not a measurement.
{"formula": "ZrPdAs2", "space_group": "P4/nmm", "property": "band gap", "method": {"name": "HSE06, without phonons or spin–orbit coupling", "program": "dft", "known_error": "In our tests HSE06 closed several narrow gaps, of up to 0.3 eV, and an optical one of 0.75 eV. A zero can also be false where the real crystal has a lower symmetry."}, "values": {"band_gap_eV": 0.0}, "structure": {"origin_choice": 2, "cell": {"a": 3.881, "c": 9.373}, "sites": [["Zr", "2c", 0.25, 0.25, 0.2734], ["Pd", "2a", 0.75, 0.25, 0], ["As", "2b", 0.75, 0.25, 0.5], ["As", "2c", 0.25, 0.25, 0.8171]], "relaxed_in": "r²SCAN", "starting_structure": "a calculated one from the Alexandria database"}, "ground_state": {"method": "r²SCAN", "program": "dft", "energy_above_hull_meV_per_atom": 61, "band_gap_eV": 0.0, "magnetic_order": "none"}, "run_times": {"this_property": ["HSE06 single point with band energies (8 atoms, 147 k-points, bands at 5 k-points): 25 s on 16 vCPUs (AMD EPYC)."]}}